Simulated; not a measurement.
{"formula": "Pt5InSi", "space_group": "P4/mmm", "property": "relaxed structure and formation energy", "method": {"name": "r²SCAN", "program": "our DFT code", "known_error": "On alloys and other crystals with few anions or none in our tests, it missed measured formation enthalpies by 0.05 eV per atom and volumes by 1.5% on average."}, "notes": ["A learned potential took the relaxation's first steps, and DFT finished it. No distortion of lower symmetry was looked for, except any that an order of spins or orbitals brings, so the crystal may be unstable against one.", "The values with spin–orbit coupling rest on a further run, with no atom moved. All the others leave it out. In our tests on six compounds, our DFT code and VASP differed by 0.01 eV per atom on average in the coupling's effect on the formation energy.", "The hull is built from a list of measured and predicted phases of these elements, in the same method. Most of those were relaxed by a learned potential and then loosely by DFT, which in a few left the potential's cell as it was.", "In our tests the cohesive energies of 22 transition metals missed by 0.4 eV per atom on average, and a compound carries its elements' errors in proportion.", "The states at the Fermi level are averaged over about 0.1 eV.", "A label such as Pt1 counts that element's sites, in the structure's order.", "The formation energy is relative to fcc Pt, tetragonal In and diamond Si.", "Our list of phases has no other structure of this formula, so none was compared."], "structure": {"cell": {"a": 3.96, "c": 7.093}, "sites": [["Pt", "1a", 0, 0, 0], ["Pt", "4i", 0, 0.5, 0.2968], ["In", "1c", 0.5, 0.5, 0], ["Si", "1b", 0, 0, 0.5]], "relaxed_in": "r²SCAN", "before_relaxation": {"source": "a calculated one from the Materials Project", "space_group": "P4/mmm", "cell": {"a": 3.965, "c": 7.097}, "sites": [["Pt", "1a", 0, 0, 0], ["Pt", "4i", 0, 0.5, 0.2964], ["In", "1c", 0.5, 0.5, 0], ["Si", "1b", 0, 0, 0.5]]}}, "values": {"formation_energy_eV_per_atom": -0.601, "energy_above_hull_meV_per_atom": 0, "cohesive_energy_eV_per_atom": 5.67, "band_gap_eV": 0.0, "states_at_fermi_level_per_eV_per_atom": 0.42, "unenhanced_sommerfeld_coefficient_mJ_per_K2_per_mol_of_atoms": 0.98, "density_g_per_cm3": 16.69, "volume_Å3_per_atom": 15.89, "magnetic_order": "none", "formation_energy_with_spin_orbit_eV_per_atom": -0.56, "band_gap_with_spin_orbit_eV": 0.0, "states_at_fermi_level_with_spin_orbit_per_eV_per_atom": 0.43, "dimensions_of_bonding": 3, "is_polar": false, "nearest_neighbours_Å": {"Pt–Si": 2.45, "Pt–In": 2.8}, "neighbours": {"Pt1": "4 In at 2.80 Å and 8 Pt at 2.89 Å [cuboctahedron]", "Pt2": "2 Si at 2.45 Å (108° apart), 7 Pt (4 at 2.80, 1 at 2.88 and 2 at 2.89 Å) and 2 In at 2.89 Å", "In": "12 Pt (4 at 2.80 and 8 at 2.89 Å) [cuboctahedron]", "Si": "8 Pt at 2.45 Å [cube]"}, "shortest_distances_of_other_pairs_Å": {"In–In": 3.96, "Si–Si": 3.96}, "lowest_mixture_of_other_formulas": [{"formula": "Pt7InSi2", "space_group": "I4/mmm", "share_of_atoms": 0.714, "formation_energy_eV_per_atom": -0.662, "structure_is_from": "Alexandria"}, {"formula": "Pt3In", "space_group": "Pm-3m", "share_of_atoms": 0.286, "formation_energy_eV_per_atom": -0.433, "structure_is_from": "the Materials Project"}], "energy_above_that_mixture_meV_per_atom": -5}, "notes_on_the_results": {"notes": ["The relaxed crystal is itself among the listed phases, one from the Materials Project, and the Materials Project or the COD lists a sample in its space group.", "No lower state came from starting with parallel spins."]}, "run_times": {"relaxation_and_ground_state": ["Our DFT code, r²SCAN single point, 5 runs (7 atoms): from 3 s (294 k-points, light settings) to 37 s (294 k-points, spin-polarised, light settings) on 4 vCPUs, summing to 75 s.", "Our DFT code, r²SCAN relaxation (7 atoms, 384 k-points, 6 steps): 25 s on 4 vCPUs (AMD EPYC).", "Our DFT code, r²SCAN single point with band energies (7 atoms, 384 k-points, bands at 205 k-points): 27 s on 4 vCPUs (Intel Xeon).", "Our DFT code, r²SCAN single point with density of states (7 atoms, 216 k-points, 1,728-point k-mesh for the density of states): 13 s on 4 vCPUs (AMD EPYC).", "Our DFT code, r²SCAN+SOC single point with density of states (7 atoms, 216 k-points, 1,728-point k-mesh for the density of states): 58 s on 16 vCPUs (Intel Xeon).", "Together these used 25 vCPU-minutes."]}}